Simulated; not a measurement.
{"formula": "CrSe2", "space_group": "P-3m1", "property": "Bader charges", "method": {"name": "r²SCAN+rVV10, with Bader's analysis of the density", "program": "our DFT code", "known_error": "In our tests on over 100 crystals, our DFT code's and VASP's mean charges of an element differed by 0.01 e in the median, and by about 0.3 e at most, in perchlorates, where our DFT code's match a calculation with all the electrons."}, "notes": ["A Bader charge is not an oxidation state: in a salt it's usually smaller, and in an alloy it also counts how the atoms share the space.", "Our own script averages the atoms' charges, and gives any maximum of the density on a bond between two like atoms of a non-metal or metalloid to those atoms.", "Electrons between the atoms, as in an electride, count as an atom's unless the density has a maximum there.", "The remaining notes are on the crystal's structure and ground state.", "Without a U, r²SCAN+rVV10 can turn an insulating sulfide or selenide with moments into a metal, as r²SCAN did GaV₄S₈ in our tests, though most such metals had no gap in HSE06 either.", "r²SCAN+rVV10 can give a metal moments that are too large, or that the real one lacks, and can choose the wrong order.", "r²SCAN's large moments on Cr made several metals' volumes over 5% too large in our tests."], "structure": {"cell": {"a": 3.516, "c": 5.675}, "sites": [["Cr", "1a", 0, 0, 0], ["Se", "2d", "1/3", "2/3", 0.2528]], "relaxed_in": "r²SCAN+rVV10", "starting_structure": "a calculated one from the Materials Project"}, "values": {"mean_charges_e": {"Cr": 1.2, "Se": -0.6}, "mean_basin_volumes_Å3": {"Cr": 10.1, "Se": 25.3}}, "ground_state": {"method": "r²SCAN+rVV10", "program": "our DFT code", "energy_above_hull_meV_per_atom": 43, "magnetic_order": "ferromagnetic"}, "run_times": {"this_property": ["Our DFT code, r²SCAN+rVV10 single point with Bader charges (3 atoms, 3,600 k-points, spin-polarised): 17 s on 16 vCPUs (AMD EPYC)."]}}